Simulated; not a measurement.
{"formula": "C5H6AgNO3", "space_group": "P2_1", "property": "electric field gradients and quadrupole couplings", "method": {"name": "r²SCAN+rVV10", "program": "dft", "known_error": "In our tests on 74 crystals, 83 quadrupole couplings of various elements lay typically 10% from the measured ones, and within 25% four times in five, though small ones can be far off."}, "notes": ["The gradients are for atoms at rest. Vzz is the tensor's principal value of largest size. A coupling is the size of eQVzz/h, for the isotope's tabulated quadrupole moment Q (Stone, IAEA, INDC(NDS)-0833, 2021). A site's number counts its element's sites in the structure's order.", "Our tests had no ²H, and no ¹⁴N in a molecule. Where water or a CH₃, NH₃ or NH₄ group turns, a measured coupling is an average, and can be far smaller.", "The remaining notes are on the crystal's structure and ground state.", "r²SCAN+rVV10 puts Cu's and Ag's filled d levels too high, so such a compound's gap is typically 0.6 to 1.1 eV too narrow, and can close."], "caution": "Some of these results are doubtful; see the notes after them.", "structure": {"cell": {"a": 4.916, "b": 13.212, "c": 9.231, "beta": 91.14}, "sites": [["Ag", "2a", 0.0197, 0, 0.2764], ["Ag", "2a", 0.4346, 0.5492, 0.895], ["C", "2a", 0.0064, 0.21, 0.1273], ["C", "2a", 0.0596, 0.9734, 0.8824], ["C", "2a", 0.1389, 0.3125, 0.1004], ["C", "2a", 0.1603, 0.4725, 0.2336], ["C", "2a", 0.257, 0.3624, 0.2399], ["C", "2a", 0.3211, 0.7613, 0.4638], ["C", "2a", 0.4067, 0.1095, 0.5377], ["C", "2a", 0.375, 0.6629, 0.5458], ["C", "2a", 0.4406, 0.7422, 0.3116], ["C", "2a", 0.4205, 0.3383, 0.7399], ["O", "2a", 0.1446, 0.1513, 0.2073], ["O", "2a", 0.1829, 0.355, 0.696], ["O", "2a", 0.2186, 0.045, 0.908], ["O", "2a", 0.2219, 0.6932, 0.9311], ["O", "2a", 0.2857, 0.0309, 0.5021], ["O", "2a", 0.4358, 0.8966, 0.1805], ["N", "2a", 0.0547, 0.8862, 0.9549], ["N", "2a", 0.3713, 0.1594, 0.6631], ["H", "2a", 0.0791, 0.5001, 0.3355], ["H", "2a", 0.1859, 0.8713, 0.0395], ["H", "2a", 0.1072, 0.7811, 0.4536], ["H", "2a", 0.3208, 0.5243, 0.1997], ["H", "2a", 0.3008, 0.299, 0.0225], ["H", "2a", 0.1961, 0.613, 0.5438], ["H", "2a", 0.2728, 0.126, 0.7473], ["H", "2a", 0.1769, 0.3241, 0.3348], ["H", "2a", 0.2814, 0.7213, 0.2323], ["H", "2a", 0.429, 0.8244, 0.515], ["H", "2a", 0.4777, 0.3554, 0.2448], ["H", "2a", 0.4391, 0.673, 0.6587]], "relaxed_in": "r²SCAN+rVV10", "starting_structure": "a measured one from the Crystallography Open Database"}, "values": {"sites": {"Ag1": {"Vzz_1e21_V_per_m2": -13.1, "asymmetry": 0.63}, "Ag2": {"Vzz_1e21_V_per_m2": 12.2, "asymmetry": 1.0}, "C1": {"Vzz_1e21_V_per_m2": 3.8, "asymmetry": 0.38}, "C2": {"Vzz_1e21_V_per_m2": 3.79, "asymmetry": 0.47}, "C3": {"Vzz_1e21_V_per_m2": 2.68, "asymmetry": 0.32}, "C4": {"Vzz_1e21_V_per_m2": 0.91, "asymmetry": 0.8}, "C5": {"Vzz_1e21_V_per_m2": 1.27, "asymmetry": 0.7}, "C6": {"Vzz_1e21_V_per_m2": 1.72, "asymmetry": 0.81}, "C7": {"Vzz_1e21_V_per_m2": 3.86, "asymmetry": 0.45}, "C8": {"Vzz_1e21_V_per_m2": -0.72, "asymmetry": 0.93}, "C9": {"Vzz_1e21_V_per_m2": 2.48, "asymmetry": 0.38}, "C10": {"Vzz_1e21_V_per_m2": 3.91, "asymmetry": 0.46}, "O1": {"Vzz_1e21_V_per_m2": -11.0, "asymmetry": 0.88, "isotope": "17O", "quadrupole_coupling_size_MHz": 6.79, "highest_NQR_line_MHz": 1.83}, "O2": {"Vzz_1e21_V_per_m2": -11.3, "asymmetry": 0.69, "isotope": "17O", "quadrupole_coupling_size_MHz": 6.98, "highest_NQR_line_MHz": 1.94}, "O3": {"Vzz_1e21_V_per_m2": -11.8, "asymmetry": 0.76, "isotope": "17O", "quadrupole_coupling_size_MHz": 7.28, "highest_NQR_line_MHz": 2.01}, "O4": {"Vzz_1e21_V_per_m2": -10.9, "asymmetry": 0.78, "isotope": "17O", "quadrupole_coupling_size_MHz": 6.76, "highest_NQR_line_MHz": 1.86}, "O5": {"Vzz_1e21_V_per_m2": -13.8, "asymmetry": 0.45, "isotope": "17O", "quadrupole_coupling_size_MHz": 8.57, "highest_NQR_line_MHz": 2.48}, "O6": {"Vzz_1e21_V_per_m2": -10.8, "asymmetry": 0.92, "isotope": "17O", "quadrupole_coupling_size_MHz": 6.71, "highest_NQR_line_MHz": 1.8}, "N1": {"Vzz_1e21_V_per_m2": -6.37, "asymmetry": 0.38, "Vzz_axis": "at 89° to the line to its nearest atom, an H", "isotope": "14N", "quadrupole_coupling_size_MHz": 3.15, "highest_NQR_line_MHz": 2.66}, "N2": {"Vzz_1e21_V_per_m2": -7.05, "asymmetry": 0.34, "Vzz_axis": "at 82° to the line to its nearest atom, an H", "isotope": "14N", "quadrupole_coupling_size_MHz": 3.48, "highest_NQR_line_MHz": 2.9}, "H1": {"Vzz_1e21_V_per_m2": 2.66, "asymmetry": 0.04, "isotope": "2H", "quadrupole_coupling_size_MHz": 0.184, "highest_NQR_line_MHz": 0.139}, "H2": {"Vzz_1e21_V_per_m2": 2.99, "asymmetry": 0.17, "isotope": "2H", "quadrupole_coupling_size_MHz": 0.206, "highest_NQR_line_MHz": 0.164}, "H3": {"Vzz_1e21_V_per_m2": 2.73, "asymmetry": 0.01, "isotope": "2H", "quadrupole_coupling_size_MHz": 0.189, "highest_NQR_line_MHz": 0.142}, "H4": {"Vzz_1e21_V_per_m2": 2.71, "asymmetry": 0.02, "isotope": "2H", "quadrupole_coupling_size_MHz": 0.187, "highest_NQR_line_MHz": 0.141}, "H5": {"Vzz_1e21_V_per_m2": 2.6, "asymmetry": 0.03, "isotope": "2H", "quadrupole_coupling_size_MHz": 0.18, "highest_NQR_line_MHz": 0.137}, "H6": {"Vzz_1e21_V_per_m2": 2.67, "asymmetry": 0.01, "isotope": "2H", "quadrupole_coupling_size_MHz": 0.185, "highest_NQR_line_MHz": 0.139}, "H7": {"Vzz_1e21_V_per_m2": 2.98, "asymmetry": 0.18, "isotope": "2H", "quadrupole_coupling_size_MHz": 0.206, "highest_NQR_line_MHz": 0.164}, "H8": {"Vzz_1e21_V_per_m2": 2.75, "asymmetry": 0.02, "isotope": "2H", "quadrupole_coupling_size_MHz": 0.19, "highest_NQR_line_MHz": 0.144}, "H9": {"Vzz_1e21_V_per_m2": 2.6, "asymmetry": 0.06, "isotope": "2H", "quadrupole_coupling_size_MHz": 0.18, "highest_NQR_line_MHz": 0.137}, "H10": {"Vzz_1e21_V_per_m2": 2.75, "asymmetry": 0.06, "isotope": "2H", "quadrupole_coupling_size_MHz": 0.19, "highest_NQR_line_MHz": 0.145}, "H11": {"Vzz_1e21_V_per_m2": 2.81, "asymmetry": 0.01, "isotope": "2H", "quadrupole_coupling_size_MHz": 0.194, "highest_NQR_line_MHz": 0.146}, "H12": {"Vzz_1e21_V_per_m2": 2.72, "asymmetry": 0.04, "isotope": "2H", "quadrupole_coupling_size_MHz": 0.188, "highest_NQR_line_MHz": 0.143}}}, "ground_state": {"method": "r²SCAN+rVV10", "program": "dft", "energy_above_hull_meV_per_atom": 190, "magnetic_order": "none"}, "notes_on_the_results": {"notes": ["By Löwdin's projections, N1's p orbital along the axis of Vzz holds 1.57 electrons, and the two across it 1.24 each on average; N2's p orbital along the axis of Vzz holds 1.59 electrons, and the two across it 1.24 each on average. These counts move charge from anions to cations, so they compare only between sites with like neighbours, and to about 0.03 electron. In our tests such counts followed large changes of a gradient, but not always those of about 10%.", "Where the asymmetry is near 1, Vzz's sign and axis say little.", "The remaining notes are on the crystal's structure and ground state.", "Its volume ends 7% smaller than in the measured structure from which it began."]}, "run_times": {"this_property": ["r²SCAN+rVV10 single point with electric field gradients (64 atoms, 60 k-points): 30 s on 16 vCPUs (AMD EPYC).", "r²SCAN+rVV10 single point (64 atoms, 60 k-points): 62 s on 16 vCPUs (AMD EPYC).", "Together these used 25 vCPU-minutes."]}}